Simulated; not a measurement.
{"material": "amorphous Al₃₂Hf₂₄Sc₂₂Si₂₂ oxide", "family": "amorphous high-κ oxides", "design": {"base": "Al", "second": "Hf", "second_percent": 24, "third": "Si", "third_percent": 22, "fourth": "Sc", "fourth_percent": 22, "nitrogen": 0}, "nominal_atomic_percent": {"Al": 11.72, "Hf": 8.79, "O": 63.37, "Sc": 8.06, "Si": 8.06}, "method": "One cell of this glass, which learned potentials quenched from the melt and DFT then relaxed. One cell's values scatter about the glass's. Springs kept the hot anions from pairing. So fast a quench leaves more disorder than a real glass has, and the composition may really crystallise or unmix. VASP then calculated the cells in r²SCAN+rVV10 at one k-point, without spin. A cell counts as relaxed if no force is over 0.15 eV/Å. A learned potential proposes how the ions follow a strain or a field, and directions in which it slides are pinned. That can leave one cell's modulus a fifth too high. The moduli are Voigt's averages, an upper bound. Neighbours are counted within 1.32 times the cation's usual distance to its three nearest anions, and their means are over the cations. The mean bond length averages each kind of bond's median. The formation energy is from the elements' crystals and molecules, whose runs had their own cutoff and k-meshes, with no correction. The electrons' responses are plain r²SCAN's. The spectrum is of independent electrons on a finer mesh, with the empty bands raised by HSE06's shift. Tauc's line is fitted where α is 30,000 to 200,000 per cm, and no gap is given where it ends well below the cells' lowest transitions. The index is at 633 nm, from ε∞ in a finite field, with that spectrum's dispersion.", "check_against_measurements": {"summary": "Against measurements on dense films and bulk glasses of oxides and oxynitrides, this method's mean error, and its root-mean-square error in a change, were: density 1% low and 5% (45 cases); Young's modulus 18% low and 21% (29 cases); index 1% high and 3% (34 cases); dielectric constant κ 3% low and 37% (76 cases); Tauc gap 13% low and 23% (31 cases, and 1 with no value). Over amorphous materials of all sorts, they were 1% high and 2% for 50 bond lengths, and 1% high and 13% for 53 coordination numbers. No formation energy or thermal conductivity was compared.", "properties": {"density": {"bar": "met", "least_change_taken_as_resolved": "12%"}, "Young's modulus": {"bar": "missed, with an error in a change of 21% (23% among films), against a bar of 11% and 64% for predicting no change", "least_change_taken_as_resolved": "26%"}, "refractive index": {"bar": "missed, with an error in a change of 4.1% among films, against a bar of 3.5% and 19% for predicting no change", "least_change_taken_as_resolved": "7%"}, "dielectric constant κ": {"bar": "missed, with an error in a change of 37% (45% among films), against a bar of 15% and 90% for predicting no change", "least_change_taken_as_resolved": "57%"}, "Tauc gap": {"bar": "missed, with an error in a change of 23%, against a bar of 9% and 39% for predicting no change", "least_change_taken_as_resolved": "26%"}, "mean bond length": {"bar": "missed, with an error in a change of 2.7% among films, against a bar of 2% and 22% for predicting no change", "least_change_taken_as_resolved": "4%"}, "mean coordination number": {"bar": "missed, with an error in a change of 13% (15% among films), against a bar of 10% and 69% for predicting no change", "least_change_taken_as_resolved": "17%"}}}, "atoms_in_the_cell": {"Al": 12, "Hf": 9, "O": 64, "Sc": 8, "Si": 8}, "density_g_per_cm3": 4.834, "youngs_modulus_gpa": 135.484, "mean_coordination": 5.162, "mean_bond_length_angstrom": 1.941, "formation_energy_ev_per_atom": -3.401, "static_dielectric_constant": 10.172, "refractive_index": 1.828, "tauc_gap_ev": 5.872, "bulk_modulus_gpa": 113.167, "shear_modulus_gpa": 52.091, "electronic_dielectric_constant": 3.269, "hse06_gap_between_levels_at_gamma_ev": 5.9, "failures": [], "structure_from_the_learned_potential": {"cubic_cell_side_angstrom": 10.685, "positions_angstrom": {"Al": [[4.583, 7.63, 6.728], [1.687, 6.724, 6.055], [0.809, 2.741, 2.836], [2.789, 7.406, 9.009], [4.314, 4.732, 6.23], [8.975, 0.022, 6.945], [6.624, 5.027, 7.59], [7.38, 4.844, 4.709], [8.075, 6.294, 9.793], [6.326, 5.086, 1.682], [1.096, 8.004, 3.511], [3.69, 9.913, 10.265]], "Hf": [[0.55, 10.061, 1.794], [8.419, 9.738, 3.247], [6.111, 8.303, 0.422], [0.695, 10.156, 9.287], [4.318, 3.189, 3.312], [3.841, 6.427, 3.212], [4.859, 2.085, 8.47], [8.441, 0.102, 0.039], [2.759, 4.946, 0.468]], "O": [[7.662, 9.098, 1.348], [1.214, 7.97, 9.679], [9.802, 4.054, 6.665], [3.88, 3.25, 7.139], [5.89, 1.916, 10.301], [7.86, 0.66, 4.246], [6.4, 3.791, 8.897], [4.661, 7.67, 4.914], [4.522, 4.685, 1.808], [6.172, 2.586, 3.653], [5.148, 6.026, 7.269], [0.593, 7.89, 1.641], [2.839, 5.712, 9.318], [1.602, 3.415, 1.199], [3.024, 6.623, 1.473], [2.005, 6.547, 4.079], [5.393, 8.918, 7.49], [9.391, 0.465, 1.938], [6.99, 0.868, 1.574], [4.967, 10.184, 0.767], [7.152, 8.546, 4.191], [1.241, 2.392, 7.299], [9.485, 7.07, 10.384], [8.996, 1.777, 6.637], [8.493, 2.109, 10.085], [2.291, 3.264, 3.698], [0.791, 5.683, 0.484], [9.884, 3.157, 2.132], [2.085, 10.2, 0.241], [8.536, 5.974, 5.398], [2.22, 9.271, 2.94], [1.944, 0.262, 5.166], [2.898, 7.585, 7.241], [4.097, 8.274, 9.89], [10.282, 9.107, 3.398], [0.148, 2.452, 4.653], [0.35, 3.963, 9.206], [6.325, 4.278, 6.047], [2.509, 5.151, 6.426], [10.131, 10.2, 5.801], [1.233, 8.375, 5.33], [3.673, 0.663, 9.282], [0.708, 1.407, 9.889], [10.106, 9.651, 0.095], [5.055, 10.149, 4.019], [7.856, 9.429, 7.157], [8.231, 5.782, 7.932], [8.447, 3.411, 4.492], [5.205, 7.919, 2.455], [6.697, 5.491, 3.281], [4.008, 1.729, 4.735], [6.664, 6.331, 0.487], [0.101, 6.458, 6.862], [6.967, 3.531, 1.175], [9.552, 0.188, 8.631], [6.975, 7.642, 9.185], [4.294, 4.864, 4.463], [3.281, 3.251, 9.841], [1.415, 9.895, 7.506], [4.209, 1.675, 1.753], [6.847, 9.97, 9.632], [5.885, 1.236, 7.073], [1.486, 1.102, 2.332], [8.421, 4.573, 10.21]], "Sc": [[8.084, 2.234, 2.776], [10.285, 4.071, 0.352], [2.366, 1.771, 0.22], [2.127, 2.3, 5.557], [5.988, 1.118, 5.097], [2.124, 4.069, 8.174], [10.254, 2.36, 8.385], [3.14, 0.195, 3.509]], "Si": [[5.517, 1.051, 0.966], [9.408, 5.675, 6.699], [6.794, 9.021, 8.256], [0.992, 9.859, 5.947], [9.544, 2.87, 5.543], [5.593, 8.621, 3.908], [0.309, 7.215, 0.199], [7.314, 3.271, 10.251]]}}, "structure_relaxed_by_dft": {"cubic_cell_side_angstrom": 10.672, "positions_angstrom": {"Al": [[4.569, 7.623, 6.709], [1.678, 6.722, 6.048], [0.81, 2.731, 2.838], [2.789, 7.396, 8.995], [4.301, 4.719, 6.22], [8.957, 0.024, 6.929], [6.606, 5.023, 7.578], [7.346, 4.826, 4.703], [8.059, 6.286, 9.791], [6.314, 5.077, 1.675], [1.1, 7.992, 3.504], [3.683, 9.899, 10.261]], "Hf": [[0.548, 10.049, 1.795], [8.407, 9.729, 3.234], [6.091, 8.295, 0.418], [0.687, 10.13, 9.276], [4.318, 3.189, 3.309], [3.842, 6.42, 3.198], [4.851, 2.099, 8.474], [8.434, 0.091, 0.035], [2.764, 4.929, 0.459]], "O": [[7.655, 9.093, 1.335], [1.216, 7.96, 9.668], [9.796, 4.061, 6.653], [3.857, 3.239, 7.125], [5.891, 1.918, 10.296], [7.855, 0.663, 4.247], [6.38, 3.79, 8.89], [4.649, 7.67, 4.898], [4.517, 4.669, 1.798], [6.175, 2.59, 3.645], [5.136, 6.023, 7.251], [0.615, 7.88, 1.645], [2.838, 5.704, 9.3], [1.596, 3.408, 1.199], [3.046, 6.621, 1.449], [2.009, 6.539, 4.074], [5.379, 8.913, 7.47], [9.385, 0.461, 1.933], [6.991, 0.863, 1.581], [4.964, 10.171, 0.769], [7.143, 8.535, 4.18], [1.227, 2.388, 7.292], [9.475, 7.054, 10.384], [8.979, 1.781, 6.639], [8.481, 2.098, 10.067], [2.293, 3.251, 3.69], [0.811, 5.679, 0.478], [9.875, 3.151, 2.136], [2.079, 10.186, 0.247], [8.487, 5.967, 5.402], [2.225, 9.265, 2.946], [1.958, 0.264, 5.16], [2.889, 7.574, 7.229], [4.099, 8.264, 9.873], [10.265, 9.087, 3.393], [0.146, 2.443, 4.646], [0.352, 3.95, 9.208], [6.3, 4.25, 6.044], [2.497, 5.147, 6.415], [10.134, 10.214, 5.798], [1.231, 8.369, 5.322], [3.679, 0.67, 9.296], [0.703, 1.393, 9.88], [10.095, 9.623, 0.103], [5.058, 10.151, 4.0], [7.857, 9.402, 7.145], [8.215, 5.768, 7.933], [8.437, 3.415, 4.486], [5.202, 7.922, 2.437], [6.662, 5.489, 3.279], [4.016, 1.738, 4.738], [6.652, 6.318, 0.48], [0.089, 6.467, 6.854], [6.967, 3.526, 1.182], [9.535, 0.169, 8.622], [6.967, 7.635, 9.174], [4.282, 4.859, 4.461], [3.281, 3.245, 9.825], [1.437, 9.882, 7.502], [4.207, 1.672, 1.755], [6.834, 9.961, 9.615], [5.889, 1.241, 7.086], [1.49, 1.101, 2.326], [8.413, 4.564, 10.201]], "Sc": [[8.083, 2.232, 2.772], [10.276, 4.079, 0.366], [2.361, 1.762, 0.223], [2.133, 2.299, 5.554], [5.986, 1.133, 5.099], [2.108, 4.072, 8.158], [10.233, 2.347, 8.387], [3.146, 0.202, 3.495]], "Si": [[5.517, 1.046, 0.971], [9.385, 5.678, 6.694], [6.781, 9.01, 8.239], [1.004, 9.855, 5.942], [9.533, 2.869, 5.54], [5.584, 8.617, 3.894], [0.314, 7.209, 0.205], [7.305, 3.263, 10.24]]}}, "run_times": ["melt and quench on the learned potential PET-MAD-S 1.6 (with VASP's single points, to correct its pressure), 6 runs (98 to 101 atoms): 6,286 to 6,634 s each on 4 vCPUs (AMD EPYC).", "r²SCAN+rVV10 relaxation in VASP, 6 runs (98 to 101 atoms): 218 to 875 s each on 16 vCPUs (AMD EPYC, Intel Xeon).", "r²SCAN response to a field in VASP, 4 runs (101 atoms): 653 to 1,976 s each on 16 vCPUs (AMD EPYC, Intel Xeon).", "r²SCAN+rVV10 force constants in VASP, 4 runs (101 atoms): 565 to 839 s each on 16 vCPUs (AMD EPYC, Intel Xeon).", "r²SCAN+rVV10 elastic constants in VASP, 6 runs (98 to 101 atoms): 754 to 1,399 s each on 16 vCPUs (AMD EPYC, Intel Xeon).", "HSE06 levels in VASP, 4 runs (101 atoms): 194 to 240 s each on 16 vCPUs (AMD EPYC, Intel Xeon).", "r²SCAN optical spectrum in VASP, 4 runs (101 atoms): 527 to 787 s each on 16 vCPUs (AMD EPYC, Intel Xeon)."]}